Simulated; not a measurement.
{"formula": "EuSe2O5", "space_group": "P-1", "property": "magnetic ground state among collinear orders", "method": {"name": "r²SCAN", "program": "dft", "known_error": "On compounds whose moments are Eu's in our tests, it told rightly whether a magnet has a net moment or is an antiferromagnet in 40 of 65, gave a net moment to 25 of the 51 antiferromagnets, and gave moments to all 6 that have no magnetic order. Its competing phases and elements may have used any of our builds. Put on one zero, their energies agreed within 0.13 meV per atom in nine of ten, but about one magnetic run in fifty ended in another state."}, "notes": ["The moments are spins alone, and a site's is that within a sphere whose radius is about 0.4 of its atom's shortest bond.", "A label such as Eu1 counts that element's sites, in the structure's order.", "r²SCAN can make the volume of a compound of divalent Eu 5% too small. It also binds trivalent Eu too weakly, by about 0.6 eV for each Eu atom beyond its usual error, in our test against measurement.", "r²SCAN can choose the wrong magnetic order in a metal."], "caution": "Some of these results are doubtful; see the notes after them.", "structure": {"cell": {"a": 6.873, "b": 6.922, "c": 10.825, "alpha": 82.51, "beta": 78.4, "gamma": 77.76}, "sites": [["Eu", "2i", 0.1785, 0.0983, 0.2689], ["Eu", "2i", 0.3025, 0.1475, 0.6029], ["Se", "2i", 0.0908, 0.6588, 0.1145], ["Se", "2i", 0.2115, 0.6481, 0.4624], ["Se", "2i", 0.3733, 0.2242, 0.9332], ["Se", "2i", 0.398, 0.6884, 0.7518], ["O", "2i", 0.0327, 0.2463, 0.4763], ["O", "2i", 0.032, 0.7915, 0.2404], ["O", "2i", 0.1564, 0.4033, 0.8875], ["O", "2i", 0.1777, 0.8432, 0.7374], ["O", "2i", 0.1962, 0.4334, 0.168], ["O", "2i", 0.26, 0.0617, 0.0339], ["O", "2i", 0.3187, 0.8566, 0.4513], ["O", "2i", 0.2868, 0.4973, 0.5864], ["O", "2i", 0.4389, 0.1961, 0.3591], ["O", "2i", 0.4569, 0.1176, 0.7973]], "relaxed_in": "r²SCAN", "starting_structure": "a guess, made by putting other elements into another crystal's structure, and relaxing or resizing it with learned potentials"}, "values": {"magnetic_order": "antiferromagnetic", "kind_of_order_is_decided_in_this_method": true, "net_moment_μB_per_formula_unit": 0.0, "site_moments_μB": {"Eu1": [6.36, -6.36], "Eu2": [6.33, -6.33], "Se4": [0.12, -0.12], "O4": [0.11, -0.11], "O9": [0.11, -0.11]}, "list_of_orders": [{"order": "spins opposed in none of the Eu2–Eu2 pairs at 3.57 Å, all of the Eu1–Eu2 pairs at 3.95 Å and none of the Eu1–Eu1 pairs at 6.67 Å", "energy_meV_per_magnetic_atom": -7.9}, {"order": "spins opposed in none of the Eu2–Eu2 pairs at 3.57 Å, all of the Eu1–Eu2 pairs at 3.95 Å and all of the Eu1–Eu1 pairs at 6.67 Å", "energy_meV_per_magnetic_atom": -7.7}, {"order": "the ground state's order (spins opposed in all of the Eu2–Eu2 pairs at 3.57 Å and none of the Eu1–Eu2 pairs at 3.95 Å)", "energy_meV_per_magnetic_atom": -6.8}, {"order": "parallel spins", "energy_meV_per_magnetic_atom": 0}]}, "ground_state": {"method": "r²SCAN", "program": "dft", "energy_above_hull_meV_per_atom": 27}, "notes_on_the_results": {"notes": ["By their coarse meshes of k-points, the list's energies can be several meV off.", "The crystal's relaxation moved far from the starting structure.", "Its Eu has a moment of about 6 μB, which marks it as trivalent, or nearly so. The real trivalent ion has no moment in its ground state, since its orbital moment, which is left out here, cancels its spin. r²SCAN also puts its one empty majority-spin 4f level at or just above the Fermi level, which closes any real gap or makes it far too narrow.", "Spins are opposed in all of the Eu2–Eu2 pairs at 3.59 Å and in none of the Eu1–Eu2 pairs at 3.95 Å.", "This is the lowest state found from 34 collinear starts. The list's distances and energies, per Eu, are from rougher runs with fewer k-points, on the structure relaxed from parallel spins. With the two compared states relaxed and with the full k-points, this state lies 11.8 meV per Eu below parallel spins. The order that is lowest in the list ends 3.4 meV per Eu above this one. The list leaves out further states, from −6.8 up.", "The ground state's Fermi level lies less than 0.1 eV above a gap of about 0.4 eV, with 4 electrons between them for every 64 atoms, and less than 0.1 eV below a gap of about 0.6 eV, with 4 holes between them for every 64 atoms. r²SCAN puts europium's filled 4f states too high, which often closes a gap. In that functional the crystal's electrons nearly fill whole bands, so the real one may well be a semiconductor."]}}